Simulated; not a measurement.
{"formula": "TiPtAu", "space_group": "P4/nmm", "property": "electric field gradients and quadrupole couplings", "method": {"name": "r²SCAN", "program": "dft", "known_error": "These runs use's own PAW data, which differ from the ground state's."}, "notes": ["The gradients are for atoms at rest. Vzz is the tensor's principal value of largest size. A coupling is the size of eQVzz/h, for the isotope's tabulated quadrupole moment Q (Stone, IAEA, INDC(NDS)-0833, 2021).", "Spin–orbit coupling is left out, which can move the gradients at and beside Pt and Au. In our tests it moved some heavy elements' by next to nothing, and Bi's in Bi₂Se₃ by over half.", "We haven't compared a gradient at Pt with measurement, so the known error doesn't cover it."], "caution": "Some of these results are doubtful; see the notes after them.", "structure": {"origin_choice": 2, "cell": {"a": 3.372, "c": 8.541}, "sites": [["Ti", "2c", 0.25, 0.25, 0.2322], ["Pt", "2c", 0.25, 0.25, 0.9089], ["Au", "2c", 0.25, 0.25, 0.5883]], "relaxed_in": "r²SCAN", "starting_structure": "a guess, made by putting other elements into another crystal's structure, and relaxing or resizing it with learned potentials"}, "values": {"sites": {"Ti": {"Vzz_1e21_V_per_m2": -0.3, "asymmetry": 0.0, "isotope": "49Ti", "quadrupole_coupling_size_MHz": 1.79, "highest_NQR_line_MHz": 0.383}, "Pt": {"Vzz_1e21_V_per_m2": -17.2, "asymmetry": 0.0}, "Au": {"Vzz_1e21_V_per_m2": -17.1, "asymmetry": 0.0, "Vzz_axis": "along c (along its bonds to Pt and Ti)", "isotope": "197Au", "quadrupole_coupling_size_MHz": 226, "highest_NQR_line_MHz": 113}}}, "ground_state": {"method": "r²SCAN", "program": "dft", "energy_above_hull_meV_per_atom": 0, "magnetic_order": "none"}, "notes_on_the_results": {"notes": ["By Löwdin's projections in the DFT code, Au's d orbitals hold 9.63 electrons, and dxy + dx²−y² − (dxz + dyz)/2 − dz² is +0.03, with z along the axis of Vzz. These counts move charge from anions to cations, so they compare only between sites with like neighbours, and to about 0.03 electron. A positive imbalance makes Vzz more positive, but uneven p orbitals, which aren't counted, often outweigh it.", "The gradient at Pt is what is left of large parts that cancel.", "The gradient at Au is less sure than the known error says. Those of linear gold(I) were 11 to 38% too small, and those of square-planar gold(III) up to 1.9 mm/s off, most of all where the measured one is near zero.", "At Ti and Pt, a coarser mesh of k-points may change the gradient by up to a quarter, or by 0.04 × 10²¹ V/m² where it is small."]}, "run_times": {"this_property": ["r²SCAN single point with electric field gradients (6 atoms, 4,046 k-points): 85 s on 4 vCPUs (Intel Xeon).", "r²SCAN single point with electric field gradients on a coarser k-mesh as a check (6 atoms, 1,960 k-points): 20 s on 4 vCPUs (Intel Xeon).", "r²SCAN single point (6 atoms, 968 k-points): 15 s on 4 vCPUs (AMD EPYC).", "Together these used 8.0 vCPU-minutes."]}}